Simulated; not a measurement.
{"material": "amorphous SiO₂/largely crystalline HfO₂ with an oxide layer of 75% Y and 25% P", "family": "dipole layers between amorphous silica and largely crystalline hafnia", "design": {"dopant": "P", "codopant": "Y", "share": 75}, "added_cations_1e14_per_cm2": {"P": 1.81, "Y": 5.44}, "method": "Learned potentials made this structure. NEP89 quenched the two films, and PET-MAD relaxed them, and then, with every mass set to 25 u, melted the middle of the stack at 5000 K, held it at 3200 K for 4.5 ps, cooled it to 1400 K in 9 ps and then to 100 K, and relaxed it. r²SCAN at 500 eV (PAW, Γ point, dipole correction) then relaxed it for up to 12 steps, towards 0.12 eV/Å. Atoms tagged 0 stayed where the potentials put them, and those tagged 2 moved as one body. The undoped stacks' and crystalline oxides' values were calculated beforehand in the DFT code, with the same PAW files. A threshold shift is the vacuum step of a blank, which is the same stack with a layer of HfO₂, less this stack's. In trials with P alone, no chain of bonds joined the silica to the hafnia in 3 of 16 cells. The shift of such a cell is that of two separate faces with the oxide between them, and not of a bonded gate stack.", "check_against_measurements": "This method missed its check: for six elements, differences between mean shifts were 0.32 V off, where 0.25 was allowed and predicting no change gives 0.44. That supports a large change's direction, and not its size. The other quantities are unchecked. No measured shift was compared for P. Measured with Y alone, in other stacks: −0.14 V for 0.1 nm of its oxide, and −0.22 V for 0.7 nm (Zheng et al., IEEE Transactions on Electron Devices, 2022).", "limits": "There is no silicon channel, gate metal or fixed charge, and the layer was put at the interface by hand. The potentials have no explicit long-range electrostatics. PET-MAD's energies favour large dipoles more than r²SCAN's do, so it probably exaggerates differences between layers. The slab's free faces can set its gap. The melt's height is fixed by an assumed volume for each oxide, which the added thickness mostly repeats.", "note": "This is one small glass. Its step scatters from glass to glass by 0.6 to 1.2 V, depending on the layer, so only the mean of many is a prediction. A state's shares are as the DFT code divides it among the atoms, and another division would give other shares.", "zero_of_the_shifts": "The blank only adds HfO₂ to HfO₂, which should shift nothing, yet its vacuum step lies 0.26 ± 0.05 V from that of the stack with no layer, for an unknown cause. So the zero of these shifts is unsure by about that much, and those from the blank were mostly more negative than the measured ones.", "threshold_shift_of_all_cells_V": {"mean": -0.339, "standard_error": 0.076, "cells": 128, "mean_from_the_stack_with_no_layer": -0.074}, "r2SCAN": {"vacuum_step_hafnia_less_silica_eV": -2.646, "slab_gap_eV": 3.004, "highest_filled_state_shares": {"O": 0.95, "Si": 0.04, "Hf": 0.0, "Y": 0.01, "P": 0.0}, "lowest_empty_state_shares": {"O": 0.41, "Si": 0.0, "Hf": 0.59, "Y": 0.0, "P": 0.0}, "threshold_shift_V": 1.053, "largest_force_left_eV_per_angstrom": 0.105, "dopants": {"P": {"effective_coordination_number": 3.94, "oxygen_bond_angstrom": 1.536, "share_of_its_oxygens_on_Si": 0.25, "share_of_its_oxygens_on_Hf": 0.25}, "Y": {"effective_coordination_number": 5.25, "oxygen_bond_angstrom": 2.243, "share_of_its_oxygens_on_Si": 0.27, "share_of_its_oxygens_on_Hf": 0.58}}, "Si_O_Si_bridges": 43, "oxygens_on_one_Si": 10, "O_O_bonds": 0}, "structure_from_the_learned_potentials": {"cell_angstrom": [10.5, 10.5, 30.0], "elements": "O O O Si O O Si O O Si Si Si O O Si Si O Si O Si O Si Si Si O O Si O Si O O O Si Si O O Si O O Si O O Si O O O O O O O O O O Si O Si Si O O Si O O O O O O O O Si O O O O O O O Hf Hf Hf Hf Hf Hf O Hf O Hf O O O O Hf O Hf O O O Hf O O Hf O O O O O O Hf Hf O O O O Hf Hf O O O O O O O O O O Hf O O O O O Hf Hf Hf Hf O Hf O Hf O O O O O Hf O O Y Y P O O O O O P Y O Y O O O Y O O O Y", "tags": "1001000010000011101111011111001000101000010000101111001100011000011101012112222121111112122211222211221111112121212121112122212122112222121212211111111111111111111111", "positions_angstrom": [[1.301, 9.682, 12.97], [1.394, 6.51, 7.673], [8.62, 4.161, 5.415], [0.48, 6.266, 11.147], [8.257, 10.079, 8.955], [5.277, 7.773, 5.887], [3.845, 8.242, 6.455], [9.301, 0.424, 6.854], [4.823, 8.307, 10.383], [4.896, 7.31, 9.166], [1.675, 0.043, 9.041], [8.517, 4.153, 8.543], [9.757, 8.275, 7.587], [2.667, 0.768, 8.004], [8.258, 9.925, 10.629], [7.056, 2.21, 11.334], [5.886, 2.397, 12.426], [6.628, 7.547, 6.741], [4.27, 5.945, 9.788], [3.593, 1.005, 11.017], [3.874, 2.176, 9.953], [5.553, 6.918, 16.171], [4.367, 3.67, 6.458], [5.517, 9.219, 11.515], [9.616, 9.412, 11.392], [9.833, 5.295, 11.78], [8.331, 4.798, 11.51], [3.444, 6.672, 12.335], [2.022, 5.938, 6.29], [6.277, 7.185, 8.308], [7.091, 8.953, 11.165], [3.202, 4.806, 6.324], [3.911, 0.792, 6.993], [8.727, 9.536, 7.504], [6.476, 2.572, 9.852], [3.847, 7.892, 8.059], [10.428, 8.943, 12.753], [3.892, 2.138, 6.035], [4.679, 3.568, 8.047], [0.535, 7.675, 8.393], [0.061, 2.708, 6.584], [8.205, 3.244, 11.806], [7.195, 4.681, 6.086], [7.486, 8.92, 6.673], [1.434, 8.998, 8.637], [0.747, 5.16, 5.573], [0.496, 7.314, 12.44], [3.81, 9.864, 6.212], [0.026, 7.068, 9.819], [7.88, 0.853, 11.259], [5.017, 8.999, 12.986], [3.335, 1.785, 12.425], [7.202, 4.192, 7.624], [10.064, 4.243, 6.235], [8.291, 6.333, 14.695], [3.438, 5.615, 11.171], [5.148, 2.332, 8.976], [7.341, 6.294, 6.024], [0.371, 0.977, 8.84], [4.41, 3.02, 12.671], [2.324, 0.126, 10.521], [2.702, 7.331, 5.701], [9.688, 4.899, 7.686], [8.979, 2.593, 8.66], [5.714, 4.137, 5.608], [1.815, 5.43, 10.831], [4.079, 4.212, 11.649], [8.144, 4.965, 9.903], [9.943, 1.676, 7.708], [4.21, 3.549, 14.164], [5.21, 1.019, 7.989], [5.003, 0.208, 11.041], [10.034, 0.856, 24.585], [1.933, 1.438, 15.259], [3.37, 4.068, 16.711], [1.285, 3.249, 22.569], [3.038, 4.666, 23.05], [1.285, 2.004, 24.157], [8.291, 7.248, 24.16], [10.113, 6.011, 18.52], [6.537, 4.668, 23.049], [8.248, 3.234, 20.443], [4.788, 10.112, 19.115], [8.239, 8.354, 20.321], [8.458, 4.557, 18.886], [2.85, 0.424, 19.307], [8.305, 7.131, 18.548], [8.296, 8.498, 22.577], [4.036, 7.044, 16.719], [1.287, 5.777, 22.769], [10.038, 9.913, 23.063], [1.288, 8.498, 22.576], [1.384, 3.344, 20.343], [9.857, 9.66, 20.776], [10.041, 8.545, 24.539], [3.036, 8.547, 24.533], [8.286, 2.002, 24.155], [3.035, 3.299, 24.525], [1.394, 7.07, 18.442], [6.788, 5.697, 18.923], [10.036, 3.298, 24.53], [4.786, 0.528, 22.766], [6.676, 4.572, 20.883], [10.123, 7.063, 20.323], [6.638, 9.679, 20.949], [3.338, 7.263, 20.112], [4.834, 8.574, 20.488], [10.464, 6.483, 14.538], [4.788, 5.781, 22.762], [3.368, 2.215, 19.917], [6.534, 3.298, 24.52], [1.06, 4.501, 18.759], [3.034, 9.915, 23.059], [6.632, 0.707, 19.071], [3.041, 6.104, 24.578], [6.352, 7.26, 20.159], [8.288, 0.525, 22.77], [10.057, 4.031, 20.961], [1.356, 9.494, 19.06], [3.005, 4.472, 20.952], [3.036, 0.858, 24.581], [6.235, 5.632, 16.988], [1.284, 0.526, 22.772], [4.784, 3.254, 22.566], [6.536, 9.916, 23.058], [4.959, 4.737, 19.015], [6.538, 6.104, 24.577], [0.505, 4.671, 14.506], [8.292, 3.249, 22.568], [8.289, 5.778, 22.766], [10.017, 0.125, 18.957], [4.83, 3.443, 20.49], [4.785, 2.004, 24.151], [4.789, 7.251, 24.156], [10.037, 6.103, 24.582], [10.038, 4.664, 23.054], [6.368, 2.062, 20.532], [1.288, 7.25, 24.161], [6.243, 2.006, 17.738], [6.539, 8.546, 24.53], [3.003, 9.692, 20.976], [4.787, 8.503, 22.574], [6.534, 0.858, 24.579], [1.473, 8.027, 20.385], [10.145, 9.776, 17.124], [1.662, 7.355, 15.024], [3.117, 5.621, 18.177], [1.559, 8.632, 16.765], [7.087, 5.557, 14.145], [9.596, 8.601, 14.131], [3.071, 9.671, 15.354], [10.068, 6.797, 16.603], [6.967, 4.151, 14.662], [2.649, 0.368, 17.341], [3.085, 0.627, 15.836], [5.393, 3.306, 16.139], [0.957, 1.506, 19.573], [8.528, 8.404, 16.366], [8.067, 9.693, 18.754], [6.431, 8.231, 16.387], [8.661, 1.614, 19.36], [2.988, 8.397, 13.468], [5.796, 6.371, 14.557], [4.42, 1.304, 15.771], [7.262, 5.573, 12.548], [2.209, 3.552, 15.002]]}, "structure_after_r2SCAN": {"cell_angstrom": [10.5, 10.5, 30.0], "elements": "O O O Si O O Si O O Si Si Si O O Si Si O Si O Si O Si Si Si O O Si O Si O O O Si Si O O Si O O Si O O Si O O O O O O O O O O Si O Si Si O O Si O O O O O O O O Si O O O O O O O Hf Hf Hf Hf Hf Hf O Hf O Hf O O O O Hf O Hf O O O Hf O O Hf O O O O O O Hf Hf O O O O Hf Hf O O O O O O O O O O Hf O O O O O Hf Hf Hf Hf O Hf O Hf O O O O O Hf O O Y Y P O O O O O P Y O Y O O O Y O O O Y", "tags": "1001000010000011101111011111001000101000010000101111001100011000011101012112222121111112122211222211221111112121212121112122212122112222121212211111111111111111111111", "positions_angstrom": [[1.394, 9.789, 12.867], [1.394, 6.51, 7.673], [8.62, 4.161, 5.415], [0.576, 6.27, 11.106], [8.257, 10.079, 8.955], [5.277, 7.773, 5.887], [3.845, 8.242, 6.455], [9.301, 0.424, 6.854], [4.824, 8.304, 10.394], [4.896, 7.31, 9.166], [1.675, 0.043, 9.041], [8.517, 4.153, 8.543], [9.757, 8.275, 7.587], [2.667, 0.768, 8.004], [8.314, 9.935, 10.605], [7.145, 2.229, 11.296], [6.007, 2.379, 12.427], [6.628, 7.547, 6.741], [4.322, 5.922, 9.762], [3.635, 0.992, 10.994], [3.871, 2.17, 9.939], [5.941, 7.246, 16.078], [4.367, 3.67, 6.458], [5.595, 9.235, 11.461], [9.682, 9.414, 11.342], [9.93, 5.339, 11.794], [8.433, 4.837, 11.482], [3.579, 6.567, 12.333], [2.022, 5.938, 6.29], [6.277, 7.185, 8.308], [7.153, 8.953, 11.116], [3.202, 4.806, 6.324], [3.911, 0.792, 6.993], [8.727, 9.536, 7.504], [6.49, 2.579, 9.844], [3.847, 7.892, 8.059], [10.553, 9.003, 12.675], [3.892, 2.138, 6.035], [4.679, 3.568, 8.047], [0.535, 7.675, 8.393], [0.061, 2.708, 6.584], [8.288, 3.28, 11.76], [7.195, 4.681, 6.086], [7.486, 8.92, 6.673], [1.434, 8.998, 8.637], [0.747, 5.16, 5.573], [0.689, 7.378, 12.348], [3.81, 9.864, 6.212], [0.045, 7.051, 9.81], [7.961, 0.864, 11.25], [5.146, 9.016, 12.944], [3.455, 1.746, 12.426], [7.202, 4.192, 7.624], [10.064, 4.243, 6.235], [8.605, 6.358, 14.611], [3.523, 5.55, 11.14], [5.148, 2.332, 8.976], [7.341, 6.294, 6.024], [0.371, 0.977, 8.84], [4.523, 2.99, 12.626], [2.361, 0.115, 10.508], [2.702, 7.331, 5.701], [9.688, 4.899, 7.686], [8.979, 2.593, 8.66], [5.714, 4.137, 5.608], [1.894, 5.416, 10.796], [4.169, 4.14, 11.571], [8.201, 5.006, 9.892], [9.943, 1.676, 7.708], [4.39, 3.598, 14.097], [5.21, 1.019, 7.989], [5.054, 0.206, 10.975], [10.68, 0.87, 24.366], [2.374, 1.548, 15.273], [3.855, 4.127, 16.654], [1.931, 3.263, 22.35], [3.684, 4.68, 22.831], [1.931, 2.018, 23.938], [8.937, 7.262, 23.941], [10.679, 6.033, 18.357], [7.183, 4.681, 22.83], [8.881, 3.26, 20.21], [5.422, 10.138, 18.943], [8.861, 8.391, 20.132], [9.041, 4.582, 18.661], [3.48, 0.435, 19.081], [8.884, 7.17, 18.429], [8.942, 8.512, 22.358], [4.405, 7.339, 16.633], [1.933, 5.791, 22.551], [10.684, 9.926, 22.844], [1.934, 8.512, 22.358], [2.023, 3.359, 20.11], [10.504, 9.692, 20.566], [10.687, 8.559, 24.32], [3.682, 8.56, 24.314], [8.932, 2.015, 23.936], [3.681, 3.313, 24.306], [1.956, 7.076, 18.293], [7.368, 5.749, 18.762], [10.682, 3.311, 24.311], [5.432, 0.542, 22.547], [7.302, 4.583, 20.687], [10.71, 7.098, 20.168], [7.273, 9.71, 20.745], [3.94, 7.305, 19.935], [5.447, 8.604, 20.287], [10.751, 6.503, 14.424], [5.434, 5.795, 22.543], [3.976, 2.227, 19.712], [7.18, 3.312, 24.302], [1.665, 4.528, 18.56], [3.68, 9.929, 22.84], [7.245, 0.722, 18.855], [3.687, 6.118, 24.359], [6.95, 7.279, 20.02], [8.934, 0.538, 22.552], [10.69, 4.046, 20.74], [1.98, 9.523, 18.858], [3.645, 4.5, 20.718], [3.682, 0.872, 24.362], [6.639, 6.026, 16.952], [1.93, 0.54, 22.553], [5.43, 3.268, 22.347], [7.182, 9.929, 22.839], [5.602, 4.674, 18.787], [7.184, 6.118, 24.358], [0.781, 4.7, 14.427], [8.938, 3.263, 22.35], [8.935, 5.791, 22.547], [10.645, 0.164, 18.728], [5.463, 3.418, 20.269], [5.431, 2.018, 23.932], [5.435, 7.264, 23.937], [10.683, 6.116, 24.363], [10.684, 4.678, 22.835], [7.014, 2.074, 20.322], [1.934, 7.263, 23.942], [6.717, 1.974, 17.535], [7.185, 8.56, 24.311], [3.632, 9.731, 20.771], [5.433, 8.517, 22.355], [7.18, 0.872, 24.36], [2.054, 8.071, 20.184], [10.766, 9.796, 16.94], [1.983, 7.377, 14.838], [3.738, 5.694, 18.091], [2.202, 8.594, 16.587], [7.334, 5.687, 14.098], [9.8, 8.633, 14.082], [3.376, 9.748, 15.019], [10.499, 6.791, 16.48], [7.179, 4.288, 14.632], [3.358, 0.296, 17.13], [3.555, 0.645, 15.596], [5.745, 3.242, 15.962], [1.59, 1.538, 19.312], [9.0, 8.528, 16.276], [8.688, 9.711, 18.531], [6.86, 8.541, 16.238], [9.272, 1.65, 19.11], [3.092, 8.437, 13.191], [6.113, 6.58, 14.515], [4.907, 1.263, 15.405], [7.406, 5.659, 12.509], [2.486, 3.668, 15.061]]}, "run_times": ["melt and quench of 2 cells with the learned potential PET-MAD, 64 runs (166 atoms): 2,109 to 5,119 s each on 4 vCPUs (AMD EPYC, Intel Xeon).", "r²SCAN relaxation, 128 runs (166 atoms): 110 to 1,414 s each on 16 vCPUs (AMD EPYC, Intel Xeon).", "HSE06 single point, 4 runs (166 atoms): 738 to 1,141 s each on 16 vCPUs (Intel Xeon)."]}